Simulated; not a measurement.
{"formula": "Ag2GeTe3", "space_group": "Cc", "property": "surface energy and band edges", "of": {"face": "(1 1 0)", "terminations": ["Ag, with Te at 0.69 Å beneath it as cut", "Te, with AgTe at 0.84 Å beneath it as cut"]}, "method": {"name": "r²SCAN+rVV10 on a slab", "program": "dft"}, "notes": ["The cut breaks 8.7 Ag–Te (2.72 to 2.91 Å) bonds per nm², for the two new faces together.", "The slab's two sides differ, so its energy and stress are their means, and any pair of numbers is in the order of the terminations.", "The slab is bare and stoichiometric. A learned potential (PET-OMat) chose its cut.", "The values leave out spin–orbit coupling.", "The remaining notes are on the crystal's structure and ground state.", "r²SCAN+rVV10 puts Cu's and Ag's filled d levels too high, so such a compound's gap is typically 0.6 to 1.1 eV too narrow, and can close.", "With spin–orbit coupling a gap in r²SCAN+rVV10 is usually too narrow, so it needn't be nearer the real one than the gap without."], "caution": "Some of these results are doubtful; see the notes after them.", "structure": {"cell": {"a": 7.511, "b": 13.495, "c": 7.538, "beta": 106.66}, "sites": [["Ag", "4a", 0, 0.0948, 0], ["Ag", "4a", 0.048, 0.2653, 0.5526], ["Ge", "4a", 0.0453, 0.4183, 0.0455], ["Te", "4a", 0.4252, 0.2384, 0.6688], ["Te", "4a", 0.4015, 0.4154, 0.1215], ["Te", "4a", 0.3971, 0.073, 0.175]], "relaxed_in": "r²SCAN+rVV10", "starting_structure": "a calculated one from the Open Quantum Materials Database", "slab": {"atoms": 36, "thickness_A": 19.0, "surface_cell": {"a": 7.54, "b": 7.72, "gamma": 82.0}}}, "values": {"mean_surface_energy_J_per_m2": null, "ionisation_energy_eV": null, "electron_affinity_eV": null}, "ground_state": {"method": "r²SCAN+rVV10", "program": "dft", "energy_above_hull_meV_per_atom": 13, "magnetic_order": "none"}, "notes_on_the_results": {"notes": ["As cut, the slab seems to have an electric field inside, from a polar cut or from charge that passes between its sides, and it wasn't relaxed. Another termination of this face needn't have one. Such a field tilts a slab's levels, and makes its energy depend on its thickness. So its figures are unreliable, and none is given as a value.", "The remaining notes are on the crystal's structure and ground state.", "The crystal's relaxation moved far from the starting structure."], "on_the_method": {"known_error": "None applies, since it gives no value."}}, "run_times": {"this_property": ["The learned potential PET-OMat, first guess at the structure, which DFT may not use (12 atoms): 9 s on 4 vCPUs (AMD EPYC).", "The learned potential PET-OMat, screening and relaxations of candidate slabs, 4 runs (at most 128 atoms): from 81 s (1 face) to 5.7 min (14 faces) on 16 vCPUs (AMD EPYC), summing to 10 min.", "r²SCAN+rVV10 single point, 34 runs: from 15 s (24 atoms, 6 k-points, cell with vacuum) to 6.0 min (72 atoms, 28 k-points, cell with vacuum) on 16 vCPUs (AMD EPYC), summing to 57 min.", "r²SCAN+rVV10 single point, 2 runs (12 atoms, 80 k-points): 28 to 39 s each on 4 vCPUs (AMD EPYC).", "r²SCAN+rVV10 relaxation in a fixed cell, 12 runs (cell with vacuum): from 31 s (24 atoms, 9 k-points, 6 steps) to 11 min (72 atoms, 15 k-points, 12 steps) on 16 vCPUs (AMD EPYC), summing to 37 min.", "r²SCAN+rVV10 single point with band energies, 4 runs (cell with vacuum): from 84 s (36 atoms, 16 k-points, bands at 20 k-points) to 7.7 min (72 atoms, 35 k-points, bands at 17 k-points) on 16 vCPUs (AMD EPYC), summing to 12 min.", "r²SCAN+rVV10 single point with band energies, 2 runs (12 atoms, bands at 1 k-point): 21 s (36 k-points) and 27 s (4×4×4 k-mesh) on 4 vCPUs (AMD EPYC).", "HSE06 single point with band energies, 2 runs (12 atoms, 36 k-points): 72 s (bands at 5 k-points) and 81 s (bands at 4 k-points) on 16 vCPUs (AMD EPYC).", "HSE06 single point (12 atoms, 36 k-points): 2.7 min on 16 vCPUs (AMD EPYC).", "HSE06 single point, 3 runs (cell with vacuum): from 85 s (24 atoms, 6 k-points) to 15 min (48 atoms, 6 k-points) on 16 vCPUs, summing to 20 min.", "Together these used 38 vCPU-hours.", "These runs were for 8 cuts of its faces together."]}}